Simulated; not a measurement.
{"material": "amorphous Zn₄₀Sn₃₁Al₁₉Ga₁₀ oxide", "family": "amorphous oxide semiconductors", "design": {"base": "Zn", "second": "Al", "second_percent": 19, "third": "Sn", "third_percent": 31, "fourth": "Ga", "fourth_percent": 10}, "nominal_atomic_percent": {"Al": 7.74, "Ga": 4.07, "O": 59.27, "Sn": 12.63, "Zn": 16.29}, "method": "One cell of this glass, which learned potentials quenched from the melt and DFT then relaxed. One cell's values scatter about the glass's. Springs kept the hot anions from pairing. So fast a quench leaves more disorder than a real glass has, and the composition may really crystallise or unmix. VASP then calculated the cells in r²SCAN+rVV10 at one k-point, without spin. A cell counts as relaxed if no force is over 0.15 eV/Å. A learned potential proposes how the ions follow a strain or a field, and directions in which it slides are pinned. That can leave one cell's modulus a fifth too high. The moduli are Voigt's averages, an upper bound. Neighbours are counted within 1.32 times the cation's usual distance to its three nearest anions, and their means are over the cations. The mean bond length averages each kind of bond's median. The formation energy is from the elements' crystals and molecules, whose runs had their own cutoff and k-meshes, with no correction. The electrons' responses are plain r²SCAN's. ε∞ is from our DFT code, by perturbation theory on a 3×3×3 mesh, with the cells as VASP had relaxed them. The ions' part of κ is VASP's, with Born charges from a finite field at one k-point. The spectrum is VASP's, of independent electrons on a 3×3×3 mesh, with the empty bands raised by HSE06's shift. Tauc's line is fitted where α is 30,000 to 200,000 per cm, and no gap is given where it ends well below the cells' lowest transitions. The index is at 633 nm, from our DFT code's ε∞, with that spectrum's dispersion.", "check_against_measurements": {"summary": "Against measurements on dense films and bulk glasses of oxides and oxynitrides, this method's mean error, and its root-mean-square error in a change, were: density 1% low and 5% (45 cases); Young's modulus 18% low and 21% (29 cases); index 1% high and 3% (34 cases); dielectric constant κ 3% low and 37% (76 cases); Tauc gap 13% low and 23% (31 cases, and 1 with no value). Over amorphous materials of all sorts, they were 1% high and 2% for 50 bond lengths, and 1% high and 13% for 53 coordination numbers. No formation energy or thermal conductivity was compared. Those cases had ε∞ from VASP's finite field at one k-point, so the index and κ with our DFT code's ε∞ haven't been compared with measurements.", "properties": {"density": {"bar": "met", "least_change_taken_as_resolved": "12%"}, "Young's modulus": {"bar": "missed, with an error in a change of 21% (23% among films), against a bar of 11% and 64% for predicting no change", "least_change_taken_as_resolved": "26%"}, "refractive index": {"bar": "missed, with an error in a change of 4.1% among films, against a bar of 3.5% and 19% for predicting no change", "least_change_taken_as_resolved": "7%"}, "dielectric constant κ": {"bar": "missed, with an error in a change of 37% (45% among films), against a bar of 15% and 90% for predicting no change", "least_change_taken_as_resolved": "57%"}, "mean bond length": {"bar": "missed, with an error in a change of 2.7% among films, against a bar of 2% and 22% for predicting no change", "least_change_taken_as_resolved": "4%"}, "mean coordination number": {"bar": "missed, with an error in a change of 13% (15% among films), against a bar of 10% and 69% for predicting no change", "least_change_taken_as_resolved": "17%"}}}, "atoms_in_the_cell": {"Al": 8, "Ga": 4, "O": 58, "Sn": 12, "Zn": 16}, "density_g_per_cm3": 5.708, "youngs_modulus_gpa": 136.812, "mean_coordination": 5.125, "mean_bond_length_angstrom": 1.997, "formation_energy_ev_per_atom": -2.025, "static_dielectric_constant": 14.564, "refractive_index": 2.016, "bulk_modulus_gpa": 127.506, "shear_modulus_gpa": 51.777, "electronic_dielectric_constant": 3.92, "hse06_gap_between_levels_at_gamma_ev": 2.564, "failures": [], "structure_from_the_learned_potential": {"cubic_cell_side_angstrom": 10.495, "positions_angstrom": {"Al": [[4.281, 8.327, 5.302], [3.621, 2.062, 7.856], [3.683, 0.491, 10.441], [6.997, 7.94, 2.996], [1.282, 5.516, 9.313], [8.189, 7.717, 8.931], [0.872, 1.201, 8.894], [1.168, 2.848, 6.321]], "Ga": [[9.449, 6.663, 4.156], [9.022, 2.288, 4.798], [10.128, 4.182, 1.961], [6.914, 4.282, 4.196]], "O": [[3.562, 9.51, 4.097], [1.213, 3.317, 2.398], [1.93, 0.464, 10.166], [7.593, 1.67, 10.008], [5.335, 4.961, 4.821], [1.878, 7.045, 8.598], [5.664, 7.655, 4.296], [6.298, 6.426, 2.224], [2.771, 4.741, 9.858], [0.019, 4.76, 8.333], [8.067, 5.455, 5.044], [3.282, 6.733, 4.919], [9.762, 8.112, 9.568], [2.413, 3.771, 5.51], [3.773, 4.499, 2.451], [8.601, 9.402, 7.166], [7.922, 6.665, 7.505], [7.199, 9.192, 9.403], [8.457, 8.262, 1.82], [6.707, 3.81, 2.39], [0.181, 2.187, 10.306], [6.147, 0.018, 4.676], [2.951, 8.594, 6.544], [9.173, 5.698, 2.484], [1.234, 8.305, 0.705], [3.4, 7.13, 2.002], [4.919, 3.195, 7.244], [3.908, 0.84, 6.622], [8.731, 0.298, 1.856], [9.056, 0.449, 4.835], [4.563, 6.037, 7.464], [9.128, 2.836, 3.048], [4.821, 7.12, 9.819], [6.581, 1.057, 7.484], [1.894, 2.409, 7.938], [9.774, 1.388, 7.981], [9.992, 3.412, 5.92], [10.444, 6.287, 5.686], [4.353, 1.913, 4.01], [1.057, 1.26, 5.59], [8.123, 6.469, 10.29], [0.187, 7.736, 3.04], [7.198, 2.714, 5.124], [3.332, 1.859, 1.271], [0.575, 5.535, 0.566], [7.922, 3.824, 8.055], [8.284, 8.256, 4.282], [1.0, 0.065, 2.606], [8.741, 3.776, 0.667], [1.086, 10.11, 7.981], [4.088, 9.625, 9.201], [5.545, 8.516, 6.72], [0.554, 9.162, 5.118], [6.083, 9.155, 2.085], [3.793, 9.895, 1.382], [5.856, 4.121, 10.294], [5.958, 1.388, 1.704], [4.511, 1.732, 9.361]], "Sn": [[5.54, 1.647, 5.71], [7.852, 2.069, 1.586], [4.508, 6.166, 3.377], [1.349, 1.573, 1.327], [10.25, 10.376, 6.505], [7.263, 5.2, 0.959], [3.725, 7.827, 8.259], [6.353, 2.72, 8.759], [4.914, 0.15, 2.973], [9.14, 5.121, 6.856], [10.013, 7.286, 0.986], [9.814, 9.623, 3.346]], "Zn": [[7.538, 9.635, 0.759], [3.753, 4.954, 6.11], [2.219, 8.847, 2.264], [4.694, 8.216, 0.849], [5.695, 9.92, 8.192], [8.235, 0.313, 8.593], [4.532, 5.258, 9.343], [9.4, 3.253, 9.259], [2.854, 3.224, 3.694], [2.579, 5.49, 1.174], [1.071, 8.792, 9.357], [4.825, 3.077, 1.494], [7.325, 9.329, 5.716], [2.502, 10.462, 5.501], [1.49, 7.472, 5.671], [6.262, 6.583, 6.501]]}}, "structure_relaxed_by_dft": {"cubic_cell_side_angstrom": 10.424, "positions_angstrom": {"Al": [[4.253, 8.277, 5.272], [3.574, 2.058, 7.818], [3.641, 0.473, 10.383], [6.963, 7.891, 2.999], [1.295, 5.436, 9.238], [8.177, 7.806, 8.747], [0.849, 1.192, 8.843], [1.13, 2.837, 6.281]], "Ga": [[9.408, 6.606, 4.123], [8.964, 2.239, 4.776], [10.075, 4.176, 1.915], [6.899, 4.237, 4.124]], "O": [[3.522, 9.438, 4.069], [1.187, 3.273, 2.415], [1.885, 0.435, 10.109], [7.539, 1.678, 9.941], [5.326, 4.912, 4.806], [1.876, 6.966, 8.523], [5.652, 7.581, 4.306], [6.273, 6.4, 2.202], [2.77, 4.652, 9.792], [0.024, 4.709, 8.266], [8.004, 5.436, 4.997], [3.268, 6.675, 4.885], [9.683, 8.252, 9.527], [2.377, 3.744, 5.475], [3.736, 4.466, 2.421], [8.544, 9.238, 7.193], [7.854, 6.62, 7.441], [7.087, 9.159, 9.352], [8.427, 8.244, 1.839], [6.646, 3.808, 2.327], [0.153, 2.164, 10.256], [6.082, 0.005, 4.653], [2.931, 8.528, 6.508], [9.09, 5.676, 2.44], [1.297, 8.163, 0.686], [3.413, 7.089, 2.003], [4.866, 3.185, 7.193], [3.874, 0.828, 6.598], [8.698, 0.331, 1.846], [8.94, 0.397, 4.844], [4.561, 5.984, 7.398], [9.042, 2.846, 3.04], [4.825, 7.041, 9.768], [6.563, 1.063, 7.414], [1.855, 2.405, 7.894], [9.685, 1.355, 7.926], [9.895, 3.395, 5.89], [10.387, 6.235, 5.665], [4.302, 1.905, 3.987], [1.0, 1.256, 5.541], [8.157, 6.492, 10.181], [0.222, 7.67, 3.011], [7.14, 2.677, 5.076], [3.29, 1.834, 1.282], [0.576, 5.473, 0.552], [7.85, 3.816, 7.979], [8.238, 8.192, 4.286], [0.991, 0.039, 2.622], [8.682, 3.773, 0.634], [1.121, 10.058, 7.9], [4.031, 9.546, 9.151], [5.501, 8.46, 6.697], [0.547, 9.079, 5.092], [6.055, 9.106, 2.098], [3.76, 9.814, 1.383], [5.833, 4.097, 10.209], [5.909, 1.38, 1.681], [4.477, 1.712, 9.309]], "Sn": [[5.487, 1.647, 5.663], [7.79, 2.085, 1.567], [4.496, 6.097, 3.358], [1.313, 1.539, 1.347], [10.159, 10.266, 6.48], [7.235, 5.219, 0.897], [3.737, 7.749, 8.2], [6.31, 2.714, 8.684], [4.863, 0.16, 2.949], [9.066, 5.095, 6.809], [9.942, 7.253, 0.933], [9.728, 9.541, 3.327]], "Zn": [[7.491, 9.589, 0.757], [3.716, 4.908, 6.078], [2.199, 8.738, 2.309], [4.694, 8.165, 0.838], [5.612, 9.906, 8.122], [8.178, 0.302, 8.599], [4.513, 5.195, 9.244], [9.323, 3.234, 9.185], [2.806, 3.195, 3.657], [2.578, 5.509, 1.145], [1.127, 8.764, 9.303], [4.781, 3.071, 1.443], [7.253, 9.252, 5.715], [2.456, 10.384, 5.479], [1.498, 7.4, 5.659], [6.243, 6.49, 6.327]]}}, "run_times": ["melt and quench on the learned potential PET-MAD-S 1.6, 6 runs (98 to 103 atoms): 7,706 to 10,529 s each on 4 vCPUs (AMD EPYC).", "r²SCAN response to a field in our DFT code, 4 runs (98 to 103 atoms): 24 to 29 s each on one H100."]}